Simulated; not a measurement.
{"step": "Mo(NH3)Br2* → MoBr2* + NH3*", "face": "β-Mo₂N(001)", "about": "Part of a network of reactions for the thermal atomic layer deposition of Mo2N on itself. The slab was cut from the crystal at rev-vdW-DF2's lattice (a = 4.244, c = 7.987 Å), and is 10.3 Å thick, with its lowest 67% of atoms held and Mo and N outermost. In rev-vdW-DF2 it had the lowest surface energy of 12 endings with the film's own formula, of 8 low-index faces that aren't polar, each in its smallest cell. In rev-vdW-DF2's tests of this slab with Cl, CO and an adatom, a finer k-mesh than the energies' moved an energy of adsorption by up to 0.03 eV (1.3%), a wider cell (where the site was the same) by 0.01 eV (0.4%), and more held layers by 0.01 eV (0.6%), where the percentages are of those energies' mean size. In rev-vdW-DF2 3.5% of the bulk crystal's phonon modes are imaginary, down to 125i cm⁻¹, so it may distort, though this slab didn't. By that functional's static energies this ending would take up more N wherever the film is stable, so a lone fragment here binds to a face that would probably be partly covered. Vibrations are taken on a rigid slab, so by the reduced mass the stretch of a bond to one of its N, other than H's, can be a quarter or more too low. The film is taken to be this form of the crystal, though it may grow in another, or be amorphous.", "method": "Plane-wave PAW DFT in our DFT code. rev-vdW-DF2 made the structures and vibrations, from starts that learned potentials proposed, and r²SCAN+rVV10, optB88-vdW and RPBE are single points on those structures. optB88-vdW is close kin to rev-vdW-DF2, so their agreement shows little, and RPBE has no dispersion, so it binds large fragments too weakly. A star marks what is adsorbed. Each fragment is alone in its cell on a clean face, where a film that grows is crowded and rough. Energies are electronic, with no zero-point energy unless they say so. The slab is Mo72N36, with its lowest 72 atoms held, in a cell of 1.08 nm² by 27.5 Å, with a dipole correction. Its k-mesh is 2×2 shifted for structures and 3×3 shifted for energies, which are extrapolated from a Gaussian smearing of 0.2 eV. Each energy had a search for lower electronic states. rev-vdW-DF2's also tested for a magnet, and the other methods have spin only where it found one. Wavenumbers are with the slab held still, so by the reduced mass the stretch of a bond to one of its atoms is too low, by up to about half where that atom is much the lighter. Reactants and products are each at their lowest found, and apart, from runs that aren't among those timed here. Atoms count as bonded within 1.22 times the sum of their covalent radii plus 0.1 Å, and hollows of different stacking aren't told apart.", "search": "The learned potential PET-MAD began 18 scans and 40 guesses with the bonds half made, and refined the lowest, which it also tried at 24 other places. Another learned potential climbed from 32 copies of the lowest tops. DFT tried 2 of the lowest paths, and a lower one may exist. Moves between sites and conformers are taken to be faster than the step. One calculator jumped between all these structures, which is the likely cause of any warning on its trajectory's energy.", "known_errors": ["Against 15 barriers of small molecules on Ru, Rh, Ir and NiAl, derived from measurements (three are those of functionals that match molecular beams, one of them RPBE), the mean absolute error was 0.41 eV (46% of the mean size) in rev-vdW-DF2, 0.50 (55%) in r²SCAN+rVV10, 0.35 (39%) in optB88-vdW and 0.16 (18%) in RPBE. On average rev-vdW-DF2 put the 7 from the gas 0.56 eV (77%) too low, the 5 splittings on the surface 0.29 eV (31%) too low and the 3 recombinations 0.28 eV (22%) too high. In rev-vdW-DF2, 29 differences between them of over 0.2 eV (0.87 on average) were 58% off, and 86% had the right sign. So rev-vdW-DF2 missed our pass mark (0.2 eV and 25%, with differences under 50% off and 85% right in sign). RPBE met it. Trends between faces are barely tested. No measured case had a halogen, a precursor or a large ligand, or was on Mo or a silicide.", "In all 26 whole reactions that were checked against tabulated enthalpies (of metal halides, carbonyls and RuO₄), all four methods put the way from the gaseous precursor to the film too far uphill, by a mean 1.6 to 1.9 eV a molecule (47% to 57% of the mean size). Their spread doesn't show this error, and how it's shared among the steps is unknown.", "A random 162 steps were searched again on PET-MAD alone, about three times as hard and from another seed. In rev-vdW-DF2 its top was over 0.1 eV lower (about 14% of a typical barrier) in 24, and that much higher in 11. Only 10 of the lower ones were converged saddles that lead to the products, and those were at most 0.5 eV lower.", "As a test of the program alone, VASP made r²SCAN+rVV10 single points on the same structures for 1099 steps of smaller fragments without spin. Its barriers differed from our DFT code's by a mean 0.004 eV (0.6% of their mean size), and by at most 0.03."], "outcome": "The top is a saddle that was converged on DFT's forces, with a negative curvature along its mode. DFT relaxations from its two sides gave the structures before and after it. Those could stop at 0.05 eV/Å, so either may be a shelf and no true minimum.", "top_above_the_reactants_eV": {"rev-vdW-DF2": 0.85, "r²SCAN+rVV10": 0.89, "optB88-vdW": 0.93, "RPBE": 0.96, "range": "0.11 eV, 12% of their mean size (0.08 eV without RPBE)"}, "reaction_energy_eV": {"rev-vdW-DF2": -0.02, "r²SCAN+rVV10": 0.07, "optB88-vdW": -0.02, "RPBE": 0.08, "range": "0.10 eV, of values near zero (0.09 eV without RPBE)", "signs": "too near zero to tell"}, "rates": {"about": "By transition-state theory, at kT/h over the highest in free energy of the top and the two sides, with no tunnelling, diffusion or count of equivalent paths. Where two fragments meet, a constant is per site, and is to be multiplied by both coverages. The adsorbate's atoms vibrate harmonically on a rigid slab, with imaginary modes and those under 50 cm⁻¹ raised to that, which understates the entropy of what is loosely bound.", "°C": [200, 300, 400], "forward": {"rev-vdW-DF2_zero_point_change_to_the_top_eV": -0.06, "rev-vdW-DF2_prefactor_over_the_top_at_300_°C_per_s": "1.7e+13", "log10_rate_constant_per_s": {"rev-vdW-DF2": [4.7, 6.3, 7.3], "r²SCAN+rVV10": [4.3, 5.9, 7.0], "optB88-vdW": [3.8, 5.5, 6.7], "RPBE": [3.6, 5.3, 6.5], "range": [1.1, 1.0, 0.8], "range_without_RPBE": [0.9, 0.8, 0.6]}}, "backward": {"rev-vdW-DF2_zero_point_change_to_the_top_eV": -0.05, "rev-vdW-DF2_prefactor_over_the_top_at_300_°C_per_s": "6.6e+12", "log10_rate_constant_per_s": {"rev-vdW-DF2": [4.0, 5.6, 6.7], "r²SCAN+rVV10": [4.5, 6.0, 7.0], "optB88-vdW": [3.1, 4.8, 6.0], "RPBE": [3.9, 5.5, 6.6], "range": [1.4, 1.2, 1.0], "range_without_RPBE": [1.4, 1.2, 1.0]}}}, "in_rev-vdW-DF2": {"apart": {"Mo(NH3)Br2*": "Mo to 4 Mo; Br to 1 Mo (×2)", "MoBr2*": "Mo to 4 Mo; Br to 1 Mo (×2)", "NH3*": "N to 1 Mo"}, "along_the_path": {"before": {"eV_against_the_top_on_the_structures_mesh": -0.53, "parting_Mo1–N4_Å": 2.27, "bonded": "Mo to 4 Mo; Br to 1 Mo (×2)"}, "top": {"eV_against_the_top_on_the_structures_mesh": 0.0, "parting_Mo1–N4_Å": 2.52, "bonded": "Mo to 5 Mo; Br to 1 Mo (×2)"}, "after": {"eV_against_the_top_on_the_structures_mesh": -0.48, "parting_Mo1–N4_Å": 3.06, "bonded": "Mo to 5 Mo; Br to 1 Mo (×2); N to 1 Mo"}}, "at_the_top": {"bonds_to_the_slab_Å": {"Mo1–Mo(s)": [2.44, 2.62, 2.62, 2.65, 3.24], "Br2–Mo(s)": [2.68], "Br3–Mo(s)": [2.68]}, "own_bonds_Å": {"Mo1–Br2": 2.65, "Mo1–Br3": 2.65, "Mo1–N4": 2.52, "N4–H5": 1.03, "N4–H6": 1.03, "N4–H7": 1.03}, "bader_charge_e": -0.48, "bader_charges_e": {"Mo1": 0.56, "Br2": -0.54, "Br3": -0.54, "N4": -1.08, "H5": 0.38, "H6": 0.36, "H7": 0.38}, "work_function_eV": {"clean": 4.15, "with_it": 4.03}, "d_band_centre_of_the_bonded_atoms_when_clean_eV": -0.33, "largest_move_of_a_slab_atom_Å": 0.13, "wavenumbers_cm-1": "140i 48 58 61 81 91 113 129 137 147 168 195 222 471 518 1131 1572 1577 3243 3361 3423", "structure_Å": "Mo1 0.00 0.00 1.19; Br2 -1.89 -1.40 2.43; Br3 1.43 1.85 2.44; N4 1.44 -1.52 2.59; H5 1.80 -0.88 3.31; H6 2.25 -2.06 2.24; H7 0.79 -2.19 3.02; Mo(s) -0.09 0.11 -2.05; Mo(s) -1.67 -1.42 -0.24; Mo(s) 1.45 1.66 -0.23; Mo(s) -1.57 1.60 -0.24; Mo(s) 1.40 -1.40 -0.23"}}, "doubts": ["Some of these results are doubtful; see the notes after them."], "notes_on_the_results": {"doubts": ["NH3* had the program's warning on its electronic state: density in vacuum."]}, "run_times": ["a search for a fragment's poses with the learned potential PET-MAD (115 atoms): 972 s on 16 vCPUs (Intel Xeon).", "a search for a step's saddles with the learned potential PET-MAD (115 atoms): 1,714 s on 16 vCPUs (AMD EPYC).", "rev-vdW-DF2 search for a saddle and its ends in our DFT code, with the learned potential PET-MAD choosing the steps, 2 runs (115 atoms): 738 to 2,179 s each on 16 vCPUs (AMD EPYC).", "rev-vdW-DF2 relaxation of a slab in our DFT code (108 atoms): 56 s on 16 vCPUs (AMD EPYC).", "rev-vdW-DF2 single point on a slab in our DFT code, with a search for lower electronic states, 3 runs (108 to 115 atoms): 31 to 1,487 s each on 16 vCPUs (AMD EPYC, Intel Xeon).", "r²SCAN+rVV10 single point on a slab in our DFT code, with a search for lower electronic states, 2 runs (108 to 115 atoms): 227 to 308 s each on 16 vCPUs (AMD EPYC).", "optB88-vdW single point on a slab in our DFT code, with a search for lower electronic states, 2 runs (108 to 115 atoms): 65 to 95 s each on 16 vCPUs (AMD EPYC, Intel Xeon).", "RPBE single point on a slab in our DFT code, with a search for lower electronic states, 2 runs (108 to 115 atoms): 122 to 137 s each on 16 vCPUs (AMD EPYC, Intel Xeon).", "searches for saddles and their ends with a learned potential, and not DFT (115 atoms): 26 s on one shared H100.", "rev-vdW-DF2 force constants of an adsorbate by finite differences in our DFT code, 2 runs (115 atoms): 580 to 889 s each on 16 vCPUs (AMD EPYC, Intel Xeon)."]}